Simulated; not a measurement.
{"formula": "C13H9BrN2O2", "space_group": "P2_1", "property": "orbital make-up of the electronic states", "method": {"name": "r²SCAN+rVV10, with Löwdin's projections of the states", "program": "our DFT code", "known_error": "In our tests on 61 crystals, our DFT code and VASP agreed within 0.05 eV on a centre and 1 point on a share nine times in ten, but another choice of orbitals often changes a share by 10 to 60% of itself, and typically moves a centre by 0.1 eV, or by 0.3 for an early metal's d and 0.7 for a metal's p."}, "notes": ["Our DFT code projects the states on free atoms' orbitals, made orthogonal by Löwdin's method, and our own script averages over energy, so counts and shares are approximate.", "A shell's centre is the mean energy of the middle 80% of its filled states, over all its element's atoms, and its marks are the means around their 10% and 90% points. Its count includes its share of the bonds, so a formally empty shell has one too.", "Energies are from the valence-band top, and states are counted down to −12 eV. A shell may have gaps between its marks, so its centre is a mean and needn't be a level. Weight in a distant band can pull a mark far out, and the centre too.", "The shares of the highest filled and the lowest empty state are means over any states that are degenerate with them. Those within 0.3 eV can differ, since a flatter band nearby can outweigh that state.", "The rest of the states lies in shells that aren't named, such as most elements' outer s, or in no orbital, as between the atoms.", "These states are calculated without spin–orbit coupling, which would split Br 4p.", "The remaining notes are on the crystal's structure and ground state.", "In a crystal of molecules, the gap in r²SCAN+rVV10 was typically 35 to 45% narrower than by G₀W₀ in our tests."], "caution": "Some of these results are doubtful; see the notes after them.", "values": {"filled_shells": {"C 2p": {"electrons_per_atom": 2.7, "centre_eV": -5.16, "lower_mark_eV": -9.8, "upper_mark_eV": -1.2}, "H 1s": {"electrons_per_atom": 0.7, "centre_eV": -6.24, "lower_mark_eV": -10.3, "upper_mark_eV": -3.1}, "O 2p": {"electrons_per_atom": 4.6, "centre_eV": -4.62, "lower_mark_eV": -8.7, "upper_mark_eV": -1.1}, "N 2p": {"electrons_per_atom": 3.2, "centre_eV": -4.09, "lower_mark_eV": -8.3, "upper_mark_eV": -0.1}, "Br 4p": {"electrons_per_atom": 5.0, "centre_eV": -2.59, "lower_mark_eV": -5.8, "upper_mark_eV": -1.1}}, "shares_within_0.3_eV_of_the_valence_band_top_percent": {"N 2p": 40, "C 2p": 38, "O 2p": 5, "Br 4p": 5, "H 1s": 1, "the rest": 11}, "shares_within_0.3_eV_of_the_conduction_band_bottom_percent": {"C 2p": 49, "N 2p": 42, "O 2p": 5, "Br 4p": 1, "the rest": 3}, "shares_of_the_highest_filled_state_percent": {"N 2p": 61, "C 2p": 18, "O 2p": 2, "Br 4p": 1, "H 1s": 1, "the rest": 17}, "shares_of_the_lowest_empty_state_percent": {"C 2p": 50, "N 2p": 38, "O 2p": 6, "Br 4p": 1, "the rest": 3}}, "structure": {"cell": {"a": 3.747, "b": 5.714, "c": 25.452, "beta": 94.29}, "sites": [["C", "2a", 0.0379, 0, 0.1295], ["C", "2a", 0.0941, 0.9268, 0.1818], ["C", "2a", 0.1366, 0.8587, 0.0887], ["C", "2a", 0.0843, 0.6004, 0.6441], ["C", "2a", 0.0972, 0.6713, 0.6963], ["C", "2a", 0.2505, 0.7085, 0.1931], ["C", "2a", 0.2237, 0.6614, 0.5521], ["C", "2a", 0.2208, 0.7439, 0.6057], ["C", "2a", 0.2925, 0.6435, 0.101], ["C", "2a", 0.2377, 0.8937, 0.71], ["C", "2a", 0.3515, 0.5661, 0.1529], ["C", "2a", 0.3664, 0.9654, 0.6204], ["C", "2a", 0.3697, 0.0384, 0.673], ["H", "2a", -0.0279, 0.4309, 0.6327], ["H", "2a", 0.091, 0.9153, 0.0482], ["H", "2a", 0.0862, 0.6683, 0.8791], ["H", "2a", 0.1034, 0.4881, 0.5436], ["H", "2a", 0.2881, 0.6528, 0.2336], ["H", "2a", 0.2382, 0.9477, 0.7507], ["H", "2a", 0.4743, 0.3975, 0.1617], ["H", "2a", 0.4848, 0.0364, 0.5508], ["H", "2a", 0.5179, 0.7084, 0.3163], ["O", "2a", 0.3556, 0.7732, 0.5168], ["O", "2a", 0.4989, 0.6102, 0.4139], ["N", "2a", -0.0282, 0.5144, 0.7331], ["N", "2a", 0.0205, 0.5823, 0.7803], ["Br", "2a", 0.427, 0.4481, 0.0455]], "relaxed_in": "r²SCAN+rVV10", "starting_structure": "a measured one from the Crystallography Open Database"}, "ground_state": {"method": "r²SCAN+rVV10", "program": "our DFT code", "energy_above_hull_meV_per_atom": 339, "magnetic_order": "none"}, "notes_on_the_results": {"notes": ["What a shell has below the lowest energy that is counted, as in the 2s bands of N, O and F, is left out, so its count can be short. That limit may run through a band here, so the marks and centres of H 1s may depend on it.", "The remaining notes are on the crystal's structure and ground state.", "Its volume ends 6% smaller than in the measured structure from which it began. The calculation leaves out thermal and zero-point expansion."]}, "run_times": {"this_property": ["Our DFT code, r²SCAN+rVV10 single point with density of states (54 atoms, 105 k-points, 450-point k-mesh for the density of states): 2.9 min on 16 vCPUs (AMD EPYC)."]}}